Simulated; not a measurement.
{"formula": "Rb2CdVCl6", "space_group": "Fm-3m", "property": "magnetic ground state among collinear orders", "method": {"name": "r²SCAN+U+rVV10 (U = 1 eV on V)", "program": "dft", "known_error": "On oxides and halides with a U in our tests, it told rightly whether a magnet has a net moment or is an antiferromagnet in 158 of 184, missed measured ordered moments by 0.3 μB on average, and gave an order to 10 of 11 that really have none. Its competing phases and elements may have used any of our builds. Put on one zero, their energies agreed within 0.13 meV per atom in nine of ten, but about one magnetic run in fifty ended in another state."}, "notes": ["The moments are spins alone, and a site's is that within a sphere whose radius is about 0.4 of its atom's shortest bond.", "In our tests on five chlorides and bromides, the gap in r²SCAN with a U was up to 1.5 eV too narrow."], "caution": "Some of these results are doubtful; see the notes after them.", "structure": {"cell": {"a": 10.146}, "sites": [["Rb", "8c", 0.25, 0.25, 0.25], ["Cd", "4a", 0, 0, 0], ["V", "4b", 0.5, 0.5, 0.5], ["Cl", "24e", 0.2552, 0, 0]], "relaxed_in": "r²SCAN+U+rVV10 (U = 1 eV on V)", "starting_structure": "a calculated one from the Alexandria database"}, "values": {"magnetic_order": "antiferromagnetic", "kind_of_order_is_decided_in_this_method": true, "net_moment_μB_per_formula_unit": 0.0, "site_moments_μB": {"V": [2.5, -2.5]}, "list_of_orders": [{"order": "the ground state's order (spins opposed in 2/3 of the V–V pairs at 7.17 Å)", "energy_meV_per_magnetic_atom": -1.4}, {"order": "spins opposed in half of the V–V pairs at 7.17 Å", "energy_meV_per_magnetic_atom": -1.1}, {"order": "parallel spins", "energy_meV_per_magnetic_atom": 0}, {"order": "no moments", "energy_meV_per_magnetic_atom": 3432}]}, "ground_state": {"method": "r²SCAN+U+rVV10", "program": "dft", "energy_above_hull_meV_per_atom": 33}, "notes_on_the_results": {"notes": ["By their coarse meshes of k-points, the list's energies can be several meV off.", "Spins are opposed in 2/3 of the V–V pairs at 7.17 Å and in none at 10.15 Å. The spins form alternating (100) layers, 5.1 Å apart. With its spins parallel, the net moment is 3.00 μB per formula unit, which counts the spin outside the spheres too. The spins lie 7.2 Å or more apart and hardly couple, so they would be paramagnetic at all but the lowest temperatures.", "This is the lowest state found from four collinear starts. The list's distances and energies, per V, are from rougher runs with fewer k-points, on the structure relaxed from parallel spins. With the full k-points, and relaxed only where that promised a gain, this state lies 1.4 meV per V below parallel spins. Relaxing this order promised next to no gain, so its structure is the one to which the parallel start relaxed. In the list, the state at +3432 is a metal."]}}